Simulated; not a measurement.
{"material": "Hf₂Ni on AlGaN₂(0001)", "family": "contacts to nitride semiconductors", "design": {"semiconductor": "AlGaN2", "face": "(0001)", "contact": "Hf2Ni"}, "name": "Hf₂Ni on AlGaN₂(0001)", "semiconductor": "AlGaN2", "semiconductor_face": "(0001)", "contact": "Hf2Ni", "contact_structure": "relaxed from COD 1524523", "contact_space_group": "I4/mcm", "spin": "none, so any magnetic order is left out", "terminating_element": null, "segregated_element": null, "method": "Periodic cells of alternating semiconductor and contact, each with two interfaces and its own orientation of the contact, which takes the strain. The learned potential PET-MAD chose each cell's endings and arrangement. Our DFT code then relaxed all but the semiconductor's middle in r²SCAN (PAW, 480 eV). A barrier joins r²SCAN's Fermi level to the bulk's HSE06 band edges through the electrostatic potential in that middle, with spin–orbit coupling in the valence edge. It is the named face's, and the interface energy is the mean of that face's and the opposite one's. The interface energy is against the bulk semiconductor and the strained contact, whose strain energy is the learned potential's, at the chemical potentials given, which are in the middle of any range that is left free, and against the pure element for any added atoms. That with no reservoir has each cell at the potentials that favour it least, of those that the two crystals allow with the difference between the two mixed elements held as given. A relaxation has settled once its forces are under 0.12 eV/Å and the next step promises under 0.03 eV, or once they are under 0.35 eV/Å and two steps have gained under 0.03 eV.", "check_against_measurements": {"summary": "This method failed its comparison with measurements on such contacts. Against published electron barriers of 13 contacts on GaN and AlN, it was 1.16 eV off (root mean square), though studies of n-type and p-type layers differ by more than that among themselves. Within one study, the difference between two contacts was 1.00 eV off, which is worse than the 0.42 eV of predicting none. AlGaN₂, BN, most compounds and interface energies are unchecked. That comparison came before the search was made to favour stoichiometric faces, and a rerun of most of its cases was still worse than predicting none. The calculated gaps of GaN and AlN are 3.15 and 5.61 eV, against a measured 3.43 (Liu et al., MRS Proceedings) and 6.02 (Physical Review B 82, 075208, 2010). So these values are this method's, and aren't known to be a real contact's.", "properties": {}}, "notes": ["across this face the ordered alloy is a stack of pure planes, and each face is tried with only three of its four endings, so which parent compound's layer the contact meets, and a surplus of up to a plane, needn't be a preference", "on this polar face the barrier is rough, as the potential's slope in the semiconductor's middle is followed in a straight line to the face", "every interface is clean and at 0 K; the search lets the outer 3 to 4 Å of each crystal mix, which for a reactive metal can take up most or all of the contact, as that may be only 11 Å thick", "the search is short and can miss the lowest arrangement, and the barriers have no image lowering or band bending", "the k-mesh is shifted to leave out the zone's centre, so states at a band's very edge aren't sampled; a negative barrier means that the Fermi level lies in the band, and its size is rough", "VASP supplied the band edges' small steps from the k-mesh to the true extrema, and the spin–orbit shift", "the two mixed elements' chemical potentials differ as the energies of formation of AlN and GaN do, or as nearly as the contact allows", "in choosing the cells, any more or less N than a stoichiometric face has was priced at whichever end of the semiconductor's range of chemical potentials favours it least", "AlGaN₂ is an ordered crystal, which stands for the alloy with equal parts", "the search could add or remove outer atoms, so the element that meets the contact needn't be the one that usually ends this face"], "caution": "Some of these results are doubtful; see the notes after them.", "electron_barrier_eV": 0.26, "hole_barrier_eV": 3.92, "hse06_band_gap_eV": 4.18, "interface_energy_J_per_m2": -1.32, "interface_energy_with_no_reservoir_J_per_m2": -0.21, "values_are": "means over the cells", "cells_without_a_result": 0, "barrier_standard_error_eV": 0.27, "barrier_standard_error_is": "from the 0.27 eV by which such a contact's cells usually scatter", "chemical_potentials_against_the_elements_eV": {"Al": -2.6, "Ga": -0.65, "N": -0.65, "Hf": -0.24, "Ni": -0.48}, "cells": [{"contact_face": "(110)", "contact_strains_percent": [4.7, 4.1], "area_angstrom2": 25.7, "formula": "Al12Ga11Hf16N27Ni6", "electron_barrier_eV": 0.26, "hole_barrier_eV": 3.92, "interface_energy_J_per_m2": -1.32, "rough_electron_barrier_at_the_opposite_face_eV": 1.78, "depth_of_the_deepest_atom_whose_bonding_differs_from_the_bulks_angstrom": 5.0, "k_mesh": [6, 6, 1], "largest_force_eV_per_angstrom": 0.038, "relaxation_settled": true, "thickest_mixed_layer_angstrom": 3.4, "contact_atoms": 22, "contact_atoms_over_3.6_angstrom_from_the_semiconductors": 10, "structure_from_the_learned_potential": {"lattice_angstrom": [[0.0, 5.448, 0.0], [-4.718, -2.724, 0.0], [0.736, 2.087, 37.884]], "species": ["Hf", "Ni", "Ni", "Hf", "N", "N", "Hf", "Hf", "N", "Hf", "Ga", "Ga", "N", "N", "N", "Al", "Al", "Al", "N", "N", "N", "Ga", "Ga", "Ga", "N", "N", "N", "Al", "Al", "Al", "N", "N", "N", "Ga", "Ga", "Ga", "N", "N", "N", "Al", "Al", "Al", "N", "N", "N", "Ga", "Ga", "Ga", "Al", "Al", "N", "N", "N", "Al", "Hf", "N", "N", "N", "Hf", "Hf", "Hf", "Ni", "Ni", "Hf", "Hf", "Hf", "Hf", "Ni", "Ni", "Hf", "Hf", "Hf"], "cartesian_positions_angstrom": [[-4.229, -0.516, -15.495], [-1.934, 0.868, -14.893], [-1.728, 3.722, -14.78], [-4.08, 2.211, -13.835], [-4.17, -1.206, -13.476], [-1.082, 4.212, -12.971], [-1.091, 2.268, -12.445], [-2.754, -0.479, -12.15], [-3.002, 1.576, -12.092], [-3.342, 2.064, -10.072], [-4.731, -0.75, -9.913], [-1.469, 4.466, -9.816], [-3.144, 1.822, -7.967], [-4.715, -0.904, -7.923], [-1.578, 4.531, -7.839], [-3.147, 0.007, -7.322], [-1.572, 2.715, -7.307], [-0.007, 0.007, -7.296], [-3.151, 0.006, -5.443], [0.005, 0.004, -5.43], [-1.576, 2.716, -5.434], [-4.717, -0.904, -4.75], [-1.576, 4.54, -4.76], [-3.146, 1.815, -4.75], [-4.718, -0.908, -2.798], [-1.573, 4.54, -2.798], [-3.145, 1.816, -2.798], [-3.145, 0.0, -2.226], [0.0, 0.0, -2.226], [-1.573, 2.724, -2.226], [-3.145, 0.0, -0.334], [0.0, 0.0, -0.334], [-1.573, 2.724, -0.334], [-4.718, -0.908, 0.334], [-1.573, 4.54, 0.334], [-3.145, 1.816, 0.334], [-4.718, -0.908, 2.3], [-1.573, 4.54, 2.3], [-3.145, 1.816, 2.3], [-3.145, 0.0, 2.872], [0.0, 0.0, 2.872], [-1.573, 2.724, 2.872], [-3.137, -0.042, 4.779], [-0.034, 0.031, 4.779], [-1.574, 2.724, 4.786], [-4.736, -0.872, 5.434], [-1.553, 4.509, 5.433], [-3.164, 1.808, 5.485], [-2.946, 0.313, 7.617], [-4.347, -2.71, 7.618], [-4.54, -0.802, 7.564], [-1.391, 4.637, 7.567], [-2.924, 1.944, 8.702], [-1.25, 2.907, 8.537], [-3.666, 1.505, 10.542], [-0.763, 3.182, 10.456], [-2.28, 0.674, 11.727], [-3.684, 3.105, 11.753], [-1.938, 4.176, 12.105], [-0.48, 1.647, 12.116], [-3.424, 1.622, 13.596], [-1.044, 3.003, 14.277], [-1.089, 0.208, 14.467], [-3.47, -1.084, 15.127], [-0.266, 4.342, 16.552], [-1.899, 1.65, 16.546], [-3.449, -1.09, 18.057], [-1.094, 0.271, 18.731], [-1.099, 3.003, 18.729], [-3.459, 1.627, 19.395], [-0.283, 1.638, 20.878], [-1.89, 4.392, 20.947]]}, "structure_relaxed_in_r2scan": {"lattice_angstrom": [[0.0, 5.448, 0.0], [-4.718, -2.724, 0.0], [0.832, 2.1, 37.769]], "species": ["Hf", "Ni", "Ni", "Hf", "N", "N", "Hf", "Hf", "N", "Hf", "Ga", "Ga", "N", "N", "N", "Al", "Al", "Al", "N", "N", "N", "Ga", "Ga", "Ga", "N", "N", "N", "Al", "Al", "Al", "N", "N", "N", "Ga", "Ga", "Ga", "N", "N", "N", "Al", "Al", "Al", "N", "N", "N", "Ga", "Ga", "Ga", "Al", "Al", "N", "N", "N", "Al", "Hf", "N", "N", "N", "Hf", "Hf", "Hf", "Ni", "Ni", "Hf", "Hf", "Hf", "Hf", "Ni", "Ni", "Hf", "Hf", "Hf"], "cartesian_positions_angstrom": [[-4.259, -0.479, -15.448], [-1.953, 0.914, -14.881], [-1.757, 3.731, -14.727], [-4.107, 2.249, -13.816], [-4.266, -1.165, -13.43], [-1.126, 4.301, -12.936], [-1.116, 2.372, -12.314], [-2.833, -0.461, -12.093], [-2.996, 1.606, -12.082], [-3.387, 1.973, -10.067], [-4.606, -0.798, -9.875], [-1.505, 4.515, -9.779], [-3.145, 1.82, -7.942], [-4.709, -0.902, -7.876], [-1.579, 4.527, -7.8], [-3.145, 0.009, -7.324], [-1.574, 2.712, -7.32], [-0.004, 0.005, -7.313], [-3.147, 0.007, -5.419], [0.008, 0.002, -5.416], [-1.573, 2.714, -5.417], [-4.715, -0.907, -4.764], [-1.573, 4.538, -4.776], [-3.144, 1.815, -4.759], [-4.718, -0.908, -2.798], [-1.573, 4.54, -2.798], [-3.145, 1.816, -2.798], [-3.145, 0.0, -2.226], [0.0, 0.0, -2.226], [-1.573, 2.724, -2.226], [-3.145, 0.0, -0.334], [0.0, 0.0, -0.334], [-1.573, 2.724, -0.334], [-4.718, -0.908, 0.334], [-1.573, 4.54, 0.334], [-3.145, 1.816, 0.334], [-4.718, -0.908, 2.3], [-1.573, 4.54, 2.3], [-3.145, 1.816, 2.3], [-3.145, 0.0, 2.872], [0.0, 0.0, 2.872], [-1.573, 2.724, 2.872], [-3.136, -0.046, 4.768], [-0.034, 0.028, 4.765], [-1.578, 2.718, 4.784], [-4.732, -0.878, 5.445], [-1.55, 4.507, 5.444], [-3.17, 1.801, 5.486], [-2.951, 0.286, 7.646], [-4.364, -2.712, 7.647], [-4.542, -0.811, 7.543], [-1.395, 4.63, 7.545], [-2.951, 1.914, 8.67], [-1.267, 2.89, 8.568], [-3.693, 1.502, 10.56], [-0.785, 3.184, 10.403], [-2.289, 0.716, 11.756], [-3.727, 3.173, 11.618], [-1.997, 4.221, 12.131], [-0.486, 1.697, 12.1], [-3.526, 1.626, 13.63], [-1.073, 3.072, 14.274], [-1.13, 0.256, 14.401], [-3.428, -1.05, 15.11], [-0.226, 4.446, 16.51], [-1.889, 1.74, 16.496], [-3.42, -1.024, 18.013], [-1.055, 0.352, 18.686], [-1.032, 3.059, 18.702], [-3.403, 1.702, 19.336], [-0.209, 1.661, 20.819], [-1.831, 4.419, 20.901]]}}], "notes_on_the_results": {"notes": ["in cell 1 one or more of the contact's atoms have at least four N neighbours, as in their nitride, which the mixed layer's thickness can miss; the barrier is that of this reacted interface", "in cell 1 the two interfaces together hold much more N than the semiconductor's formula gives, as the search could add and remove atoms; a real contact with less N to draw on could have another barrier", "in its cell the two crystals have mixed, so the interface isn't abrupt: the barrier there is that of the mixed layer found, and not of the contact's own crystal and face, and the interface energy includes the heat of that reaction, as far as this thin cell and short search let it go", "the search could add or remove atoms at the chemical potentials given, as if from a reservoir, and the interface energy includes what that gained; had the two crystals been their only source, with pure elements left over or the alloy's proportions shifted, the same cells would give −0.21 J/m², or less if those elements reacted in turn"]}, "run_times": ["structure search with the learned potential PET-MAD, 4 runs (72 to 139 atoms): 416 to 795 s each on 16 vCPUs (AMD EPYC, Intel Xeon).", "r²SCAN relaxation in our DFT code (72 atoms): 315 s on 16 vCPUs (AMD EPYC).", "r²SCAN single point in our DFT code (72 atoms): 165 s on 16 vCPUs (AMD EPYC)."]}